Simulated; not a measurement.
{"formula": "Ti2AlC", "space_group": "P6_3/mmc", "property": "dilute substitutional solute", "of": {"solute": "Ag"}, "method": {"name": "r²SCAN supercell, relaxed in a fixed cell and corrected for its strain", "program": "dft", "known_error": "In pure non-magnetic metals, plain r²SCAN missed 22 measured heats of solution by 0.13 eV on average and up to 0.5, 32 changes of volume by 0.6 Å³ and up to 3.8, with transition metals' the worst, and 18 bindings with a vacancy by 0.07 eV and up to 0.2, and all three heats at saturation were 0.3 to 0.7 eV too high; no compound was checked."}, "notes": ["One atom of Ag took the place of one of Al or Ti or C in a supercell of 96 atoms that repeats every 10.6 Å, and the atoms were relaxed in the fixed cell. Each of three unlike sites was calculated."], "values": {"replaces": "Al", "heat_of_solution_from_its_element_eV": 0.57, "chemical_potential_of_the_replaced_atom_for_that_heat_from_its_element_eV": -0.83, "heat_of_solution_at_saturation_eV": 0.57, "change_of_volume_Å3_per_solute_atom": 0.6, "strongest_binding_with_a_neighbouring_vacancy_that_is_not_rare_at_that_chemical_potential_eV": 0.08, "that_vacancy_is_of": "C"}, "structure": {"cell": {"a": 3.055, "c": 13.717}, "sites": [["Ti", "4f", "1/3", "2/3", 0.5834], ["Al", "2c", "1/3", "2/3", 0.25], ["C", "2a", 0, 0, 0]], "relaxed_in": "r²SCAN", "starting_structure": "a calculated one from the Materials Project"}, "ground_state": {"method": "r²SCAN", "program": "dft", "energy_above_hull_meV_per_atom": 0, "magnetic_order": "none"}, "notes_on_the_results": {"notes": ["Its heat of solution on Al is 0.57 eV, counted from fcc Ag (space group Fm-3m). That is for the growth of the host that favours the solute most, with a chemical potential, counted from the element at 0 K, of −0.83 eV for Al, in equilibrium with solid Ti₃C₂ from Alexandria and solid Ti₃AlC from the Materials Project. The heat would be 3.08 eV on Ti and 5.14 eV on C, in the growth that favours each. So those differences needn't be site preferences. The Ag prefers the site of Al to that of Ti by 3.01 eV where the host is grown poorest in Al, the site of Al to that of Ti by 2.05 eV where it is poorest in Ti, and the site of Al to that of Ti by 2.91 eV where it is poorest in C. None of the compounds of Ag that were calculated would form first in that growth, so the heat at saturation is the same. The higher the heat at saturation, the less dissolves.", "With the Ag on Al, relaxing moves the nearest atoms: 6 Ti by 0.02 Å outwards; 6 Al by 0.02 Å inwards. The Ag stays on the site, and as nearest neighbours has 6 Ti at 2.90 Å and 6 Al at 3.03 Å. By the cell's stress and the host's bulk modulus, each atom of Ag would swell the crystal by 0.6 Å³, or 4% of a mean atom's volume. The Ag has next to no moment.", "On Ti the Ag would change the volume by +0.1 Å³, and has 3 C at 2.42 Å and 3 Al at 2.71 Å. On C it would change the volume by +16.4 Å³, ends 1.40 Å off the site, and has 3 Ti at 2.30 Å and 3 Al at 2.75 Å.", "Its binding energy with a vacancy of C at 3.86 Å is 0.08 eV, so they attract. There the Ag, which is on Al, moves 0.03 Å towards the empty site. With other neighbours it is 0.39 eV for Ti at 2.89 Å and 0.14 eV for Al at 3.06 Å. Each is counted from the solute and the vacancy in cells of their own, with every cell corrected for its strain. A lone vacancy takes 1.30 eV on C, 2.21 eV on Al and 5.34 eV on Ti, in the growth for which the heat of solution is given. The vacancies' order may differ at other chemical potentials. No other form of a vacancy was sought, such as one in which another element's atom has moved in or two neighbours have bonded, and that can be much cheaper. A kind that takes over 0.3 eV more than the cheapest is rare, and its binding doesn't count.", "No site between the atoms was calculated. Each cell without a vacancy was relaxed again after the Ag had been pushed 0.3 Å off its place, so that no symmetry could hold it. That lowered the cell's energy by 0.65 eV for the lone Ag on C, and the results above are for that form. The cells with a vacancy kept their starting symmetry. A lower form may still have been missed. Zero-point motion and the entropy of vibrations are left out."]}, "run_times": {"this_property": ["Choice of a supercell: 2 s on 16 vCPUs (Intel Xeon).", "r²SCAN single point, 4 runs: from 13 s (8 atoms, 2,160 k-points) to 5.7 min (95 atoms, 18 k-points, spin-polarised) on 4 vCPUs, summing to 6.4 min.", "r²SCAN single point, 22 runs: from 47 s (96 atoms, 18 k-points, spin-polarised) to 15 min (95 atoms, 180 k-points) on 16 vCPUs, summing to 88 min.", "r²SCAN relaxation in a fixed cell, 22 runs (18 k-points): from 41 s (96 atoms, 4 steps) to 18 min (96 atoms, 10 steps) on 16 vCPUs, summing to 70 min.", "Together these used 43 vCPU-hours.", "Its runs, timed or not, include those on the perfect crystal, but not any shared ones behind its elements' energies and its competing phases."]}}